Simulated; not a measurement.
{"formula": "Mg2Ga2SeS4", "space_group": "P-3m1", "property": "point defect", "of": {"defect": "Fe on Mg's site"}, "method": {"name": "r²SCAN+rVV10 supercell at one k-point, searched from several starting structures in PBEsol, corrected for its size, and set against HSE06's band edges", "program": "VASP 6.6.1, with our DFT code for the band edges and the permittivity, and pydefect 0.10.1 for the correction", "known_error": "Twenty-nine levels of Ti to Cu, nearly all in tetrahedral semiconductors, were 0.2 eV from measured ones on average, but both in gaps of over 3.5 eV were 0.8 too high; formation energies were 0.5 eV off for Schottky and Frenkel pairs, nearly all in halides, and a like calculation of neutral oxygen vacancies was 0.8 eV off."}, "notes": ["Charges from +2 to −2 were calculated, in a supercell of 63 atoms whose images lie 9.9 Å apart. There, at one mean-value k-point, away from Γ, VASP relaxed 25 defect structures with PBEsol, and then, with r²SCAN+rVV10, the best at each charge that the defect held. A relaxation stops, often at its first step in the second functional, once it is predicted to gain under 4 meV more in the first or 8 meV in the second, and that gain is counted. One that runs out of steps may have up to 50 meV left. The size correction (after Kumagai and Oba) uses a static permittivity of 7.3 to 10.8 by axis.", "Where Fe has a partly filled d or f shell, its levels are less sure, since r²SCAN misplaces such a shell."], "caution": "Some of these results are doubtful; see the notes after them.", "structure": {"cell": {"a": 3.734, "c": 15.343}, "sites": [["Mg", "2d", "1/3", "2/3", 0.1056], ["Ga", "2d", "1/3", "2/3", 0.6661], ["Se", "1a", 0, 0, 0], ["S", "2d", "1/3", "2/3", 0.3971], ["S", "2d", "1/3", "2/3", 0.8084]], "relaxed_in": "r²SCAN+rVV10", "starting_structure": "a calculated one, made by putting other elements into a structure from the Materials Project or the Crystallography Open Database and relaxing it with the learned potential PET-OMat"}, "values": {"host_band_gap_eV": 1.34, "stable_charges": [1, 0], "transition_levels": [{"charges": "+1/0", "above_valence_band_eV": 0.6, "below_conduction_band_eV": 0.74}], "formation_energy_with_fermi_level_at_valence_band_top_eV": {"+2": 0.01, "+1": -0.36, "0": 0.24, "-1": 2.27}, "formation_energy_with_fermi_level_in_mid_gap_eV": 0.24, "growth_for_these_energies": {"favours_the_defect": "most", "chemical_potentials_from_elements_at_0_K_eV": {"Fe": -0.01, "Mg": -2.35}, "in_equilibrium_with": ["the phases into which the crystal would decompose, in its place", "solid MgS from the Materials Project", "solid FeS from the Materials Project"]}, "unpaired_electrons": {"+1": 5, "0": 4}, "capture_of_a_carrier": {"charge_before": 1, "captures": "electron", "zero_phonon_line_eV": 0.74, "relaxation_energy_eV": 0.32, "mean_phonon_energy_meV": 33, "huang_rhys_factor": 9.8, "classical_barrier_to_nonradiative_capture_eV": 0.14, "emission_peak_if_radiative_eV": 0.42, "emission_width_at_300_K_eV": 0.32}}, "ground_state": {"method": "r²SCAN+rVV10", "program": "our DFT code", "energy_above_hull_meV_per_atom": 42, "magnetic_order": "none"}, "notes_on_the_results": {"notes": ["Aligned by the mean electrostatic potential, HSE06's valence-band top lies 0.27 eV below r²SCAN+rVV10's, and its conduction-band bottom 0.19 eV above r²SCAN+rVV10's, whose gap is 0.88 eV with the supercell's settings. Unless it is said below, a deep level stays put while those edges move, so its depth changes by that edge's shift.", "At a charge of 0, with four unpaired electrons and 92% of the atoms' spin on one Fe, it has 3 S at 2.42 to 2.46 Å and 3 Se at 2.67 to 2.70 Å, where Mg had 3 S at 2.53 Å and 3 Se at 2.70 Å. At a charge of +1, with five unpaired electrons and 84% of the atoms' spin on one Fe, it has 3 S at 2.50 to 2.54 Å and 3 Se at 2.51 to 2.57 Å, where Mg had 3 S at 2.53 Å and 3 Se at 2.70 Å.", "These energies put the crystal 42 meV per atom above its competing phases of other formulas, so it is taken as level with them, which narrows the chemical potentials' range or fixes them.", "At a charge of +1 the defect can capture an electron from the conduction-band bottom, which frees 0.74 eV. The atoms then move, by 1.8 amu^½ Å in mass-weighted distance, and give 0.32 eV to phonons, so the emission peaks at 0.42 eV. Of that relaxation, 0.13 eV is the correction for the cell's size, mostly for the ions' polarisation beyond it. The motion and its forces are only those within the cell. By the forces that set off that motion, the phonons' mean energy is 33 meV, and so the Huang–Rhys factor is 9.8. That makes the band 0.24 eV wide at half its height in the cold, and 0.32 eV at 300 K. The two states' parabolas cross 0.14 eV up, which is the classical barrier to capture without light. Any error in HSE06's gap passes into these energies. Stiff modes rule the phonons' mean energy, so the Huang–Rhys factor is a lower bound. This isn't the light of a transition within Fe's own d or f shells, which wasn't calculated. In our tests in GaN, this method's emission peaks were 0.15 to 0.9 eV too low.", "With the Fermi level less than 0.36 eV above the valence-band top its energy is below zero, so it would form until it had pushed the Fermi level back.", "At a charge of −1, where it isn't stable, the last carriers may be the band's own, which only so small a cell holds near the defect. An electron that might trap itself beside it wasn't sought. Only the nearest neighbours are listed, so longer bonds may be left out.", "The remaining notes are on the crystal's structure and ground state.", "At its size, the gap in r²SCAN+rVV10 is typically 20 to 40% too narrow, by our tests, and can be under half the real one."]}, "run_times": {"this_property": ["Our DFT code, r²SCAN single point (9 atoms, 72 k-points): 4 s on 4 vCPUs (Intel Xeon 6975P-C).", "Our DFT code, r²SCAN single point (9 atoms, 300 k-points): 3 s on 16 vCPUs (AMD EPYC).", "Our DFT code, r²SCAN single point with band energies, 3 runs (9 atoms, 144 k-points): from 10 s (bands at 4 k-points) to 38 s (bands at 95 k-points) on 4 vCPUs, summing to 61 s.", "Our DFT code, HSE06 single point (9 atoms, 98 k-points): 23 s on 16 vCPUs (Intel Xeon).", "Our DFT code, r²SCAN DFPT Γ-point phonons, permittivity and Born charges with their ground state (9 atoms, 144 k-points, 432-point k-mesh for the density and further k-points of its own for the field's response): 3.1 min on 4 vCPUs (Intel Xeon 6975P-C).", "pydefect, finite-size charge corrections, 27 runs: 2 to 4 s each on 4 vCPUs, summing to 59 s.", "Its runs, timed or not, include those on the perfect crystal, and any on an element, but not those behind its hull of competing phases."]}}